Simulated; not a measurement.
{"formula": "SrVO3Cl", "space_group": "Pnma", "property": "band gap under pressure", "method": {"name": "r²SCAN, from cells of slightly less and more volume with the shape and atoms relaxed, at 0 K", "program": "dft", "known_error": "In our tests of r²SCAN on nine mostly stiff crystals without moments, the gap's dE/d ln V was on average 1.0 eV from the measured one and its dE/dP 7 meV per GPa, though a soft crystal's error per GPa can be many times that."}, "notes": ["The remaining notes are on the crystal's structure and ground state.", "In our tests on thirteen oxides of pentavalent V, the gap in r²SCAN was from 13% narrower than the measured one to 30% wider, and more often wider."], "structure": {"cell": {"a": 10.11, "b": 5.254, "c": 6.965}, "sites": [["Sr", "4c", 0.1921, 0.25, 0.0967], ["V", "4c", 0.0416, 0.25, 0.5544], ["O", "4c", 0.1409, 0.25, 0.7346], ["O", "8d", 0.0996, 0.5075, 0.4047], ["Cl", "4c", 0.393, 0.25, 0.4321]], "relaxed_in": "r²SCAN", "starting_structure": "a calculated one from the Materials Project"}, "values": {"gap_slope_with_pressure_meV_per_GPa": -38.6, "gap_slope_with_log_volume_eV": 2.45, "least_direct_gap_slope_with_log_volume_eV": 2.45, "hydrostatic_bulk_modulus_GPa": 63.5}, "ground_state": {"method": "r²SCAN", "program": "dft", "energy_above_hull_meV_per_atom": 0, "band_gap_eV": 2.32, "magnetic_order": "none"}, "notes_on_the_results": {"notes": ["With 2% less and more volume (steps of 0.02 in ln V), and the shape and atoms relaxed, the pressure changes by +1.34 and −1.20 GPa, which is a bulk modulus of 63.5 GPa. Each 1% of volume changes a by 0.43%, b by 0.20% and c by 0.38%.", "The r²SCAN gap changes by −48 meV when squeezed and by +50 meV when stretched, so dE/d ln V is 2.45 eV and dE/dP is −38.6 meV per GPa.", "The gap stays direct, so the least direct gap has nearly the same slope."]}, "run_times": {"this_property": ["r²SCAN relaxation in a fixed cell, 6 runs (24 atoms, 108 k-points): from 17 s (2 steps) to 36 s (6 steps) on 16 vCPUs (AMD EPYC), summing to 2.5 min.", "r²SCAN single point with band energies, 3 runs (24 atoms, 36 k-points, bands at 28 k-points): 8 s each on 16 vCPUs (AMD EPYC), summing to 24 s.", "Together these used 46 vCPU-minutes."]}}